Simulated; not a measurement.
{"formula": "La4FeRu3As4O4", "space_group": "P-42m", "property": "Mössbauer parameters", "of": {"nucleus": "99Ru"}, "method": {"name": "r²SCAN", "program": "dft", "known_error": "In our tests its isomer shifts missed 11 measured ones by 0.06 mm/s on average, of a range of 1.9."}, "notes": ["The parameters are for atoms at rest. Velocities are for the γ ray of 89.4 keV. The coupling is eQVzz, for the excited level's tabulated quadrupole moment Q of +231 mb (Stone, IAEA, INDC(NDS)-0833, 2021). A site's number counts its element's sites in the structure's order.", "The hyperfine field rests on the calculated magnetic order, leaves out its orbital and dipolar parts, which can be as large, and isn't given as a value. In our tests on two oxides, with parallel spins, it was 0.9 and 2.9 times the measured one.", "The isomer shift is against Ru metal, from the density at the nucleus by a straight line that is fitted to the measured shifts of 11 sites. Four of those are complex ions, which we calculated in salts of our own choice. We haven't compared this nucleus's calculated couplings with measured ones.", "The gradients are those of the magnetic state, whose order, uneven filling of the orbitals or slight distortion can give a site a gradient or an asymmetry that the structure's symmetry forbids.", "The gradient at Ru depends on how its open d shell is filled, which spin–orbit coupling, left out here, can change. In our tests on four salts of Fe with nearly degenerate d orbitals, the splittings were mostly 1.6 to 3 times too large.", "The remaining notes are on the crystal's structure and ground state.", "r²SCAN can give a metal moments that are too large, or that the real one lacks, and can choose the wrong order."], "caution": "The crystal's structure or ground state is in some doubt; see the notes after the results.", "values": {"sites": {"Ru1": {"isomer_shift_mm_per_s": -0.49, "quadrupole_coupling_mm_per_s": 0.55, "Vzz_1e21_V_per_m2": 7.09, "asymmetry": 0, "Vzz_axis": "along c", "contact_hyperfine_field_T": null}, "Ru2": {"isomer_shift_mm_per_s": -0.48, "quadrupole_coupling_mm_per_s": -0.43, "Vzz_1e21_V_per_m2": -5.6, "asymmetry": 0.02, "Vzz_axis": "at right angles to c", "contact_hyperfine_field_T": null}}, "mean_isomer_shift_mm_per_s": -0.48}, "structure": {"cell": {"a": 5.779, "c": 8.699}, "sites": [["La", "4n", 0.2504, 0.2504, 0.3602], ["Fe", "1a", 0, 0, 0], ["Ru", "1d", 0.5, 0.5, 0], ["Ru", "2e", 0.5, 0, 0], ["As", "4n", 0.252, 0.252, 0.8494], ["O", "1b", 0.5, 0.5, 0.5], ["O", "1c", 0, 0, 0.5], ["O", "2f", 0.5, 0, 0.5]], "relaxed_in": "r²SCAN", "starting_structure": "a calculated one from the Materials Project"}, "ground_state": {"method": "r²SCAN", "program": "dft", "energy_above_hull_meV_per_atom": 29, "magnetic_order": "ferromagnetic", "kind_of_order_is_decided_in_this_method": false}, "notes_on_the_results": {"notes": ["At Ru1 the calculation gives a contact hyperfine field of +12.1 T, counted as positive along the crystal's net spin moment.", "At Ru2 the calculation gives a contact hyperfine field of −1.2 T, counted as positive along the crystal's net spin moment.", "By Löwdin's projections, Ru1's d orbitals hold 7.49 electrons, and dxy + dx²−y² − (dxz + dyz)/2 − dz² is −0.17, with z along the axis of Vzz; Ru2's d orbitals hold 7.49 electrons, and dxy + dx²−y² − (dxz + dyz)/2 − dz² is +0.08, with z along the axis of Vzz. These counts move charge from anions to cations, so they compare only between sites with like neighbours, and to about 0.03 electron. A positive imbalance makes Vzz more positive, but uneven p orbitals, which aren't counted, often outweigh it.", "The remaining notes are on the crystal's structure and ground state.", "Another structure of this formula, one from the Materials Project in space group P-4m2, lies 8 meV per atom below the crystal.", "The magnetic order is undecided, since the lowest states are too close to rank with confidence."]}, "run_times": {"this_property": ["r²SCAN single point with electric field gradients, 2 runs (16 atoms, spin-polarised): 64 s (294 k-points) and 1.8 min (640 k-points) on 16 vCPUs (AMD EPYC).", "r²SCAN single point (16 atoms, 288 k-points, spin-polarised): 90 s on 16 vCPUs (AMD EPYC).", "Together these used 69 vCPU-minutes."]}}